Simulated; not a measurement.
{"formula": "MnCrSnCl6", "space_group": "Cc", "property": "Bader charges", "method": {"name": "r²SCAN+U+rVV10 (U = 1.7 eV on Mn and 1 eV on Cr), with Bader's analysis of the density", "program": "our DFT code", "known_error": "In our tests on over 100 crystals, our DFT code's and VASP's mean charges of an element differed by 0.01 e in the median, and by about 0.3 e at most, in perchlorates, where our DFT code's match a calculation with all the electrons."}, "notes": ["A Bader charge is not an oxidation state: in a salt it's usually smaller, and in an alloy it also counts how the atoms share the space.", "Our own script averages the atoms' charges, and gives any maximum of the density on a bond between two like atoms of a non-metal or metalloid to those atoms.", "The values leave out spin–orbit coupling.", "The remaining notes are on the crystal's structure and ground state.", "In our tests on five chlorides and bromides, the gap in r²SCAN with a U was up to 1.5 eV too narrow.", "r²SCAN+U+rVV10 can choose the wrong magnetic order, or give one to a crystal that really has none.", "With a U, an order of the d orbitals can distort a crystal far more than it really does."], "structure": {"cell": {"a": 6.361, "b": 11.472, "c": 12.279, "beta": 91.97}, "sites": [["Mn", "4a", 0, 0.1638, 0], ["Cr", "4a", 0.0015, 0.1643, 0.5002], ["Sn", "4a", 0.0182, 0.4971, 0.7487], ["Cl", "4a", 0.1426, 0.0066, 0.3974], ["Cl", "4a", 0.1879, 0.3289, 0.3712], ["Cl", "4a", 0.1889, 0.3204, 0.8823], ["Cl", "4a", 0.3228, 0.1805, 0.6101], ["Cl", "4a", 0.3362, 0.1925, 0.111], ["Cl", "4a", 0.3617, 0.4897, 0.63]], "relaxed_in": "r²SCAN+U+rVV10 (U = 1.7 eV on Mn and 1 eV on Cr)", "starting_structure": "a calculated one from the Alexandria database"}, "values": {"mean_charges_e": {"Mn": 1.46, "Cr": 1.4, "Sn": 1.38, "Cl": -0.71}, "mean_basin_volumes_Å3": {"Mn": 11.3, "Cr": 11.5, "Sn": 23.0, "Cl": 29.6}}, "ground_state": {"method": "r²SCAN+U+rVV10", "program": "our DFT code", "energy_above_hull_meV_per_atom": 29, "magnetic_order": "antiferromagnetic"}, "notes_on_the_results": {"notes": ["The remaining notes are on the crystal's structure and ground state.", "The crystal's relaxation began in space group P-31c with 18 atoms in the primitive cell, and didn't keep that symmetry."]}, "run_times": {"this_property": ["Our DFT code, r²SCAN+U+rVV10 single point with Bader charges (18 atoms, 108 k-points, spin-polarised): 2.6 min on 16 vCPUs (Intel Xeon)."]}}